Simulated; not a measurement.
{"formula": "SrVSiO5", "space_group": "C2/c", "property": "infrared spectrum", "method": {"name": "r²SCAN+U (U = 1 eV on V), from the harmonic vibrations at Γ and the Born charges, with those charges from Berry phases, and with the electronic permittivity in HSE06", "program": "dft", "known_error": "In our tests of r²SCAN on 200 measured infrared and Raman lines of 41 crystals, half of the frequencies were within 1.6% and nine in ten within 7%, soft ones worst, but no intensity was compared with a measurement; none of those tests was on a magnet."}, "notes": ["In our tests HSE06's electronic permittivity was 5% below the measured one in MnO, and 7 to 25% below PBEsol+U's in four oxides.", "By symmetry, the optical modes are 9Ag + 12Bg, seen in Raman spectra alone; and 11Au + 13Bu, seen in infrared spectra alone.", "Only a few kinds of bond are examined in naming a mode's motion, so it may also stretch others.", "The lines are at their harmonic, transverse frequencies, and a negative one is imaginary. Stability away from Γ wasn't calculated. Intensities are areas, averaged over directions and for a mole of the formula as it's written. A relative one has the largest as 100, and is null where symmetry forbids the line. Brackets give the direction of the field that is absorbed. Only the main shares of the kinetic energy are given.", "The remaining notes are on the crystal's structure and ground state.", "r²SCAN+U can choose the wrong magnetic order, or give one to a crystal that really has none.", "A U can give moments to a compound with one d electron that really has none, as it does the metal SrVO₃, and VO₂, whose ions really pair."], "caution": "Some of these results are doubtful; see the notes after them.", "structure": {"cell": {"a": 6.655, "b": 8.904, "c": 6.986, "beta": 113.24}, "sites": [["Sr", "4e", 0, 0.3337, 0.25], ["V", "4a", 0, 0, 0], ["Si", "4e", 0, 0.6873, 0.25], ["O", "4e", 0, 0.0552, 0.25], ["O", "8f", 0.0948, 0.2073, 0.6118], ["O", "8f", 0.1893, 0.4249, 0.9057]], "relaxed_in": "r²SCAN+U (U = 1 eV on V)", "starting_structure": "a calculated one from the Alexandria database"}, "values": {"infrared_active_lines": 24, "strongest_line_cm-1": null, "as_calculated_for_the_unstable_structure": {"strongest_line_cm-1": null, "its_intensity_km_per_mol": null, "total_intensity_km_per_mol": 12865, "highest_polar_longitudinal_frequency_cm-1": 997, "lines": [{"frequency_cm-1": -223, "symmetry": "Bu (⊥ b)", "relative_intensity": 100, "raman_active": false, "kinetic_energy": "V 68%, O 28%"}, {"frequency_cm-1": 69, "symmetry": "Bg", "relative_intensity": null, "raman_active": true, "kinetic_energy": "Sr 89%"}, {"frequency_cm-1": 99, "symmetry": "Bu (⊥ b)", "relative_intensity": 2, "raman_active": false, "kinetic_energy": "Sr 59%, O 22%, V 17%"}, {"frequency_cm-1": 132, "symmetry": "Bg", "relative_intensity": null, "raman_active": true, "kinetic_energy": "O 73%, Si 16%"}, {"frequency_cm-1": 153, "symmetry": "Ag", "relative_intensity": null, "raman_active": true, "kinetic_energy": "Sr 76%, O 18%"}, {"frequency_cm-1": 174, "symmetry": "Bg", "relative_intensity": null, "raman_active": true, "kinetic_energy": "Sr 82%, O 15%"}, {"frequency_cm-1": 184, "symmetry": "Bu (⊥ b)", "relative_intensity": 4, "raman_active": false, "kinetic_energy": "Sr 57%, O 23%"}, {"frequency_cm-1": 184, "symmetry": "Au (∥ b)", "relative_intensity": 0, "raman_active": false, "kinetic_energy": "V 54%, O 27%, Sr 15%"}, {"frequency_cm-1": 224, "symmetry": "Bu (⊥ b)", "relative_intensity": 8, "raman_active": false, "kinetic_energy": "V 55%, O 40%"}, {"frequency_cm-1": 226, "symmetry": "Au (∥ b)", "relative_intensity": 0, "raman_active": false, "kinetic_energy": "O 45%, Sr 39%"}, {"frequency_cm-1": 250, "symmetry": "Bg", "relative_intensity": null, "raman_active": true, "kinetic_energy": "O 85%"}, {"frequency_cm-1": 264, "symmetry": "Ag", "relative_intensity": null, "raman_active": true, "kinetic_energy": "O 70%, Sr 22%"}, {"frequency_cm-1": 270, "symmetry": "Bu (⊥ b)", "relative_intensity": 0, "raman_active": false, "kinetic_energy": "O 89%"}, {"frequency_cm-1": 283, "symmetry": "Au (∥ b)", "relative_intensity": 12, "raman_active": false, "kinetic_energy": "O 61%, V 29%"}, {"frequency_cm-1": 302, "symmetry": "Ag", "relative_intensity": null, "raman_active": true, "kinetic_energy": "O 83%, Si 16%"}, {"frequency_cm-1": 306, "symmetry": "Bg", "relative_intensity": null, "raman_active": true, "kinetic_energy": "O 65%, Si 30%"}, {"frequency_cm-1": 308, "symmetry": "Bu (⊥ b)", "relative_intensity": 3, "raman_active": false, "kinetic_energy": "O 80%"}, {"frequency_cm-1": 323, "symmetry": "Bu (⊥ b)", "relative_intensity": 21, "raman_active": false, "kinetic_energy": "V 65%, O 27%"}, {"frequency_cm-1": 323, "symmetry": "Bg", "relative_intensity": null, "raman_active": true, "kinetic_energy": "O 89%"}, {"frequency_cm-1": 325, "symmetry": "Au (∥ b)", "relative_intensity": 5, "raman_active": false, "kinetic_energy": "O 64%, V 33%"}, {"frequency_cm-1": 350, "symmetry": "Bg", "relative_intensity": null, "raman_active": true, "kinetic_energy": "O 91%"}, {"frequency_cm-1": 356, "symmetry": "Bu (⊥ b)", "relative_intensity": 0, "raman_active": false, "kinetic_energy": "O 83%"}, {"frequency_cm-1": 361, "symmetry": "Au (∥ b)", "relative_intensity": 10, "raman_active": false, "kinetic_energy": "O 47%, V 47%"}, {"frequency_cm-1": 375, "symmetry": "Ag", "relative_intensity": null, "raman_active": true, "kinetic_energy": "O 99%"}, {"frequency_cm-1": 425, "symmetry": "Ag", "relative_intensity": null, "raman_active": true, "kinetic_energy": "O 98%"}, {"frequency_cm-1": 426, "symmetry": "Bu (⊥ b)", "relative_intensity": 33, "raman_active": false, "kinetic_energy": "O 78%, Si 18%"}, {"frequency_cm-1": 427, "symmetry": "Au (∥ b)", "relative_intensity": 2, "raman_active": false, "kinetic_energy": "O 87%"}, {"frequency_cm-1": 465, "symmetry": "Au (∥ b)", "relative_intensity": 0, "raman_active": false, "kinetic_energy": "O 89%"}, {"frequency_cm-1": 465, "symmetry": "Ag", "relative_intensity": null, "raman_active": true, "kinetic_energy": "O 94%"}, {"frequency_cm-1": 483, "symmetry": "Bu (⊥ b)", "relative_intensity": 2, "raman_active": false, "kinetic_energy": "O 76%, Si 22%"}, {"frequency_cm-1": 521, "symmetry": "Au (∥ b)", "relative_intensity": 0, "raman_active": false, "kinetic_energy": "O 65%, Si 25%"}, {"frequency_cm-1": 524, "symmetry": "Bg", "relative_intensity": null, "raman_active": true, "kinetic_energy": "O 79%, Si 20%"}, {"frequency_cm-1": 535, "symmetry": "Bg", "relative_intensity": null, "raman_active": true, "kinetic_energy": "O 79%, Si 21%"}, {"frequency_cm-1": 549, "symmetry": "Bu (⊥ b)", "relative_intensity": 2, "raman_active": false, "kinetic_energy": "O 73%, Si 19%"}, {"frequency_cm-1": 550, "symmetry": "Ag", "relative_intensity": null, "raman_active": true, "kinetic_energy": "O 78%, Si 21%"}, {"frequency_cm-1": 585, "symmetry": "Au (∥ b)", "relative_intensity": 2, "raman_active": false, "kinetic_energy": "V 69%, O 29%"}, {"frequency_cm-1": 727, "symmetry": "Bg", "relative_intensity": null, "raman_active": true, "kinetic_energy": "O 80%, Si 20%"}, {"frequency_cm-1": 833, "symmetry": "Bu (⊥ b)", "relative_intensity": 31, "raman_active": false, "kinetic_energy": "O 58%, Si 41%", "motion": "stretches Si–O"}, {"frequency_cm-1": 850, "symmetry": "Au (∥ b)", "relative_intensity": 14, "raman_active": false, "kinetic_energy": "O 80%, Si 19%", "motion": "stretches Si–O"}, {"frequency_cm-1": 857, "symmetry": "Bu (⊥ b)", "relative_intensity": 15, "raman_active": false, "kinetic_energy": "O 58%, Si 41%", "motion": "stretches Si–O"}, {"frequency_cm-1": 859, "symmetry": "Bg", "relative_intensity": null, "raman_active": true, "kinetic_energy": "O 60%, Si 40%", "motion": "stretches Si–O"}, {"frequency_cm-1": 867, "symmetry": "Ag", "relative_intensity": null, "raman_active": true, "kinetic_energy": "O 85%, Si 15%", "motion": "stretches Si–O"}, {"frequency_cm-1": 870, "symmetry": "Au (∥ b)", "relative_intensity": 15, "raman_active": false, "kinetic_energy": "O 74%, Si 25%", "motion": "stretches Si–O"}, {"frequency_cm-1": 886, "symmetry": "Ag", "relative_intensity": null, "raman_active": true, "kinetic_energy": "O 75%, Si 25%", "motion": "stretches Si–O"}, {"frequency_cm-1": 957, "symmetry": "Bg", "relative_intensity": null, "raman_active": true, "kinetic_energy": "O 76%, Si 24%", "motion": "stretches Si–O"}]}}, "ground_state": {"method": "r²SCAN+U", "program": "dft", "energy_above_hull_meV_per_atom": 11, "magnetic_order": "antiferromagnetic"}, "notes_on_the_results": {"notes": ["The mode at 223i cm⁻¹ would give the strongest line if its frequency were real. No line or strength counts as a value, since the structure is unstable.", "The Born charges, as means over directions and each element's atoms, are 2.52 for Sr, 6.35 for V, 3.67 for Si and −2.51 for O. A line's dipole needn't follow from the mean Born charges, since their principal values run from 3.83 to 10.28 for V and from −8.01 to −1.03 for O.", "An imaginary frequency means that in r²SCAN+U the crystal would distort along that vibration. Moving the atoms along the vibration at 223i cm⁻¹ would lower the space group to Cc."]}, "run_times": {"this_property": ["r²SCAN+U finite-difference Γ-point phonons with their ground state (32 atoms, 60 k-points, spin-polarised): 24 min on 16 vCPUs (AMD EPYC).", "r²SCAN+U single point with Berry-phase polarisation, 25 runs (32 atoms, 180 k-points, spin-polarised): 58 s to 2.4 min each on 16 vCPUs (AMD EPYC), summing to 51 min.", "HSE06 single point (32 atoms, 24 k-points, spin-polarised): 8.1 min on 16 vCPUs (AMD EPYC).", "HSE06 DFPT permittivity and Born charges with their ground state (32 atoms, 24 k-points, further k-points of its own for the field's response, spin-polarised): 8.2 min on 32 vCPUs (AMD EPYC).", "Together these used 27 vCPU-hours."]}}